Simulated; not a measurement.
{"formula": "C34H24N6O10Zn2", "space_group": "P-1", "property": "relaxed structure and formation energy", "method": {"name": "r²SCAN+rVV10", "program": "dft", "known_error": "On molecular and organic crystals with hydrogen in our tests, none with a Hubbard U, it put 14 formation energies 0.1 eV per atom below their measured enthalpies, and made volumes 5% too small, on average. Its competing phases and elements may have used any of our builds. Put on one zero, their energies agreed within 0.13 meV per atom in nine of ten, but about one magnetic run in fifty ended in another state."}, "notes": ["The hull is built from a list of measured and predicted phases of these elements, in the same method. Most of those were relaxed by a learned potential and then loosely by DFT, which in a few left the potential's cell as it was.", "The formation energy leaves out zero-point energy, which matters with so much hydrogen.", "An organic compound can lie far above the hull and still keep, since its bonds change only over high barriers.", "The groups are judged by their atoms' distances, and leave out bonds to metals.", "A label such as N1 counts that element's sites, in the structure's order.", "The formation energy is relative to N₂ molecules, H₂ molecules, hcp Zn, graphite and O₂ molecules.", "Our list of phases has no other structure of this formula, so none was compared.", "The gap in r²SCAN+rVV10 is typically 20 to 30% too narrow, by our tests."], "structure": {"cell": {"a": 7.908, "b": 9.066, "c": 11.664, "alpha": 66.4, "beta": 84.01, "gamma": 77.38}, "sites": [["N", "2i", 0.246, 0.4636, 0.0128], ["N", "2i", 0.2411, 0.715, 0.3054], ["N", "2i", 0.2611, 0.2806, 0.6799], ["H", "2i", 0.0336, 0.8025, 0.5349], ["H", "2i", 0.0667, 0.1511, 0.0266], ["H", "2i", 0.1031, 0.7383, 0.4265], ["H", "2i", 0.0728, 0.3437, 0.3038], ["H", "2i", 0.1515, 0.5027, 0.3496], ["H", "2i", 0.1739, 0.1521, 0.8558], ["H", "2i", 0.3353, 0.6007, 0.7983], ["H", "2i", 0.345, 0.4247, 0.5061], ["H", "2i", 0.3347, 0.93, 0.2452], ["H", "2i", 0.3338, 0.7244, 0.971], ["H", "2i", 0.3948, 0.6396, 0.5755], ["H", "2i", 0.3927, 0.9472, 0.0264], ["Zn", "2i", 0.2191, 0.1112, 0.6156], ["C", "2i", 0.0447, 0.8863, 0.7383], ["C", "2i", 0.0621, 0.2324, 0.1753], ["C", "2i", 0.1086, 0.2361, 0.056], ["C", "2i", 0.1098, 0.3449, 0.2119], ["C", "2i", 0.2017, 0.3543, 0.9771], ["C", "2i", 0.2005, 0.4607, 0.1269], ["C", "2i", 0.2077, 0.5973, 0.275], ["C", "2i", 0.2241, 0.2617, 0.799], ["C", "2i", 0.2482, 0.374, 0.8465], ["C", "2i", 0.2413, 0.5925, 0.1564], ["C", "2i", 0.3142, 0.5111, 0.7646], ["C", "2i", 0.3208, 0.4139, 0.6019], ["C", "2i", 0.3086, 0.8364, 0.2174], ["C", "2i", 0.309, 0.7218, 0.0648], ["C", "2i", 0.3487, 0.5318, 0.6412], ["C", "2i", 0.3423, 0.8447, 0.096], ["C", "2i", 0.4718, 0.0731, 0.4371], ["O", "2i", -0.0025, 0.2512, 0.5165], ["O", "2i", 0.0849, 0.8885, 0.6305], ["O", "2i", 0.0921, 0.9822, 0.7777], ["O", "2i", 0.3441, 0.1805, 0.4429], ["O", "2i", 0.4426, 0.9273, 0.6593]], "relaxed_in": "r²SCAN+rVV10", "before_relaxation": {"source": "a measured one from the Crystallography Open Database", "space_group": "P-1", "cell": {"a": 8.091, "b": 9.239, "c": 11.775, "alpha": 68.06, "beta": 81.92, "gamma": 78.92}, "sites": [["N", "2i", 0.2443, 0.465, 0.0031], ["N", "2i", 0.2467, 0.7161, 0.2951], ["N", "2i", 0.255, 0.2762, 0.6744], ["H", "2i", 0.022, 0.811, 0.515], ["H", "2i", 0.0744, 0.1673, 0.0223], ["H", "2i", 0.082, 0.752, 0.428], ["H", "2i", 0.0934, 0.3427, 0.2848], ["H", "2i", 0.1654, 0.5186, 0.3258], ["H", "2i", 0.1811, 0.1702, 0.8481], ["H", "2i", 0.3208, 0.5875, 0.7818], ["H", "2i", 0.3307, 0.4187, 0.5143], ["H", "2i", 0.3425, 0.9129, 0.2274], ["H", "2i", 0.3438, 0.7132, 0.9798], ["H", "2i", 0.3771, 0.6155, 0.576], ["H", "2i", 0.4002, 0.9188, 0.0293], ["Zn", "2i", 0.2125, 0.1008, 0.6144], ["C", "2i", 0.0396, 0.884, 0.744], ["C", "2i", 0.0649, 0.2347, 0.1693], ["C", "2i", 0.1067, 0.2398, 0.049], ["C", "2i", 0.1167, 0.3456, 0.2045], ["C", "2i", 0.1982, 0.3566, 0.9698], ["C", "2i", 0.2033, 0.4603, 0.1192], ["C", "2i", 0.2143, 0.5997, 0.2649], ["C", "2i", 0.2211, 0.2609, 0.7934], ["C", "2i", 0.2435, 0.3751, 0.8375], ["C", "2i", 0.249, 0.5912, 0.1477], ["C", "2i", 0.3033, 0.5092, 0.7552], ["C", "2i", 0.3097, 0.4067, 0.5968], ["C", "2i", 0.317, 0.8316, 0.2077], ["C", "2i", 0.3191, 0.7128, 0.0595], ["C", "2i", 0.337, 0.526, 0.6328], ["C", "2i", 0.3533, 0.8353, 0.0889], ["C", "2i", 0.4707, 0.0617, 0.4376], ["O", "2i", 0.0005, 0.2409, 0.5227], ["O", "2i", 0.0817, 0.8839, 0.6366], ["O", "2i", 0.0832, 0.9811, 0.7805], ["O", "2i", 0.3364, 0.1543, 0.4427], ["O", "2i", 0.4387, 0.9412, 0.6563]]}}, "values": {"formation_energy_eV_per_atom": -0.301, "energy_above_hull_meV_per_atom": 199, "cohesive_energy_eV_per_atom": 5.29, "band_gap_eV": 2.74, "gap_is_direct": false, "least_direct_gap_eV": 2.78, "density_g_per_cm3": 1.79, "volume_Å3_per_atom": 9.84, "magnetic_order": "none", "covalent_groups_of_non_metals_per_formula_unit": {"C16H10N3O2": 2, "H2O": 2, "C2O4": 1}, "dimensions_of_bonding": 1, "is_polar": false, "nearest_neighbours_Å": {"H–O": 0.99, "H–C": 1.08, "C–O": 1.25, "N–C": 1.33, "C–C": 1.38, "N–Zn": 2.06}, "neighbours": {"N1 and N2": "2 C at 1.33 to 1.34 Å (118 to 119° apart)", "N3": "2 C at 1.34 Å (119° apart) and 1 Zn at 2.06 Å", "H1": "1 O at 0.99 Å, facing 1 O at 1.72 Å (O–H···O 177°)", "H2, H4, H5, H6, H7, H8, H9, H10, H11 and H12": "1 C at 1.08 to 1.09 Å", "H3": "1 O at 1.00 Å, facing 1 N at 1.75 Å (O–H···N 166°)", "Zn": "1 N at 2.06 Å and 5 O (3 at 2.07, 1 at 2.09 and 1 at 2.42 Å)", "C1 and C17": "2 O at 1.25 to 1.27 Å (122 to 126° apart) and 1 C at 1.50 to 1.56 Å", "C2, C9 and C10": "3 C at 1.38 to 1.50 Å", "C3, C4, C11, C14, C15 and C16": "1 H at 1.08 Å and 2 C at 1.38 to 1.40 Å (C–C–C 118 to 120°)", "C5 and C6": "1 N at 1.33 to 1.34 Å and 2 C at 1.40 to 1.48 Å", "C7, C8, C12 and C13": "1 H at 1.08 to 1.09 Å, 1 N at 1.33 to 1.34 Å and 1 C at 1.38 to 1.40 Å (N–C–C 122 to 124°)", "O1": "2 H at 0.99 and 1.00 Å (107° apart) and 1 Zn at 2.07 Å", "O2": "1 C at 1.26 Å and 1 Zn at 2.42 Å (C–O–Zn 82°)", "O3, O4 and O5": "1 C at 1.25 to 1.27 Å and 1 Zn at 2.07 to 2.09 Å (C–O–Zn 97 to 113°)"}, "shortest_distances_of_other_pairs_Å": {"Zn–C": 2.57}, "lowest_mixture_of_other_formulas": [{"formula": "C", "share_of_atoms": 0.414}, {"formula": "(NH4)2CO3·H2O", "space_group": "Pnma", "share_of_atoms": 0.224, "formation_energy_eV_per_atom": -0.855, "structure_is_from": "OQMD"}, {"formula": "NH4CH2O2N", "space_group": "Ibam", "share_of_atoms": 0.217, "formation_energy_eV_per_atom": -0.731, "structure_is_from": "the Materials Project"}, {"formula": "NH3·H2O", "space_group": "Pbca", "share_of_atoms": 0.092, "formation_energy_eV_per_atom": -0.675}, {"formula": "ZnO", "space_group": "P6_3mc", "share_of_atoms": 0.053, "formation_energy_eV_per_atom": -1.665, "structure_is_from": "the Materials Project"}], "energy_above_that_mixture_meV_per_atom": 199}, "measured": ["Measured at an unlisted temperature: a = 8.091 Å, b = 9.239 Å, c = 11.775 Å, α = 68.06°, β = 81.92° and γ = 78.92° (Li et al., Journal of Solid State Chemistry, 2013; COD 1562764). The relaxed volume is 6.4% smaller. In the measured cell, the relaxed fractional coordinates put the farthest atom 0.31 Å from its measured place."], "notes_on_the_results": {"notes": ["DFT reaches this structure both by itself and after a learned potential has taken the relaxation's first steps. No distortion of lower symmetry was looked for, except any that an order of spins or orbitals brings, so the crystal may be unstable against one.", "Its volume ends 6% smaller than in the measured structure from which it began. The calculation leaves out thermal and zero-point expansion.", "The strongest bonds, judged by their lengths, form chains, and the shortest contact between those is H–O at 1.72 Å. Between atoms other than H it is O–O at 2.70 Å.", "No moments survive from a start with parallel spins.", "The band gap is indirect, from the zone-boundary point k = (0.5, 0, 0) to Γ. The least direct gap lies at a point near k = (0.22, −0.12, 0.08). Here k is in the reciprocal axes of the conventional cell."]}, "run_times": {"relaxation_and_ground_state": ["The learned potential PET-MAD, first guess at the structure, which DFT may not use (76 atoms): 57 s on 4 vCPUs (AMD EPYC).", "r²SCAN+rVV10 single point, 2 runs (76 atoms, spin-polarised): 17 s (12 k-points) and 20 s (18 k-points) on 16 vCPUs (AMD EPYC).", "r²SCAN+rVV10 relaxation, 5 runs (76 atoms): from 11 s (12 k-points, 2 steps) to 48 s (12 k-points, 16 steps) on 16 vCPUs (AMD EPYC), summing to 2.3 min.", "r²SCAN+rVV10 single point with band energies, 3 runs (76 atoms, 18 k-points): from 13 s (bands at 15 k-points) to 42 s (bands at 95 k-points) on 16 vCPUs (AMD EPYC), summing to 78 s.", "Together these used 71 vCPU-minutes."]}}